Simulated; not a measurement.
{"formula": "Na4Ag2AsP", "space_group": "Amm2", "property": "electric field gradients and quadrupole couplings", "method": {"name": "r²SCAN", "program": "dft", "known_error": "In our tests on 74 crystals, 83 quadrupole couplings of various elements lay typically 10% from the measured ones, and within 25% four times in five, though small ones can be far off."}, "notes": ["The gradients are for atoms at rest. Vzz is the tensor's principal value of largest size. A coupling is the size of eQVzz/h, for the isotope's tabulated quadrupole moment Q (Stone, IAEA, INDC(NDS)-0833, 2021). A site's number counts its element's sites in the structure's order."], "values": {"sites": {"Na1": {"Vzz_1e21_V_per_m2": -0.67, "asymmetry": 0.14, "isotope": "23Na", "quadrupole_coupling_size_MHz": 1.7, "highest_NQR_line_MHz": 0.851}, "Na2": {"Vzz_1e21_V_per_m2": -0.71, "asymmetry": 0.3, "isotope": "23Na", "quadrupole_coupling_size_MHz": 1.78, "highest_NQR_line_MHz": 0.902}, "Ag": {"Vzz_1e21_V_per_m2": -20.8, "asymmetry": 0.35}, "As": {"Vzz_1e21_V_per_m2": -5.4, "asymmetry": 0.57, "Vzz_axis": "along b", "isotope": "75As", "quadrupole_coupling_size_MHz": 40.6, "highest_NQR_line_MHz": 21.4}, "P": {"Vzz_1e21_V_per_m2": -2.14, "asymmetry": 0.05}}}, "structure": {"cell": {"a": 5.578, "b": 8.704, "c": 7.273}, "sites": [["Na", "4d", 0, 0.1753, 0], ["Na", "4e", 0.5, 0.1766, 0.2859], ["Ag", "4c", 0.2507, 0, 0.6519], ["As", "2a", 0, 0, 0.3606], ["P", "2b", 0.5, 0, 0.9274]], "relaxed_in": "r²SCAN", "starting_structure": "a calculated one from the Open Quantum Materials Database"}, "ground_state": {"method": "r²SCAN", "program": "dft", "energy_above_hull_meV_per_atom": 1, "magnetic_order": "none"}, "notes_on_the_results": {"notes": ["By Löwdin's projections, As's p orbital along the axis of Vzz holds 1.60 electrons, and the two across it 1.47 each on average. These counts move charge from anions to cations, so they compare only between sites with like neighbours, and to about 0.03 electron. In our tests an imbalance of under 0.2 electron followed the gradient poorly.", "The remaining notes are on the crystal's structure and ground state.", "At its size, the gap in r²SCAN is typically 20 to 40% too narrow, by our tests, and can be under half the real one."]}, "run_times": {"this_property": ["r²SCAN single point with electric field gradients (8 atoms, 200 k-points): 22 s on 4 vCPUs (Intel Xeon).", "r²SCAN single point (8 atoms, 200 k-points): 36 s on 4 vCPUs (Intel Xeon).", "Together these used 3.9 vCPU-minutes."]}}